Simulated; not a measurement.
{"formula": "Ba2LaCu3O7", "space_group": "P4mm", "property": "electric field gradients and quadrupole couplings", "method": {"name": "r²SCAN", "program": "dft", "known_error": "In our tests on 74 crystals, none a known magnet or with a U, 83 quadrupole couplings lay typically 10% from the measured ones, but small ones can be far off, and in four salts with nearly degenerate d orbitals Fe's Mössbauer splittings were mostly 1.6 to 3 times too large."}, "notes": ["The gradients are those of the magnetic state, whose order, uneven filling of the orbitals or slight distortion can give a site a gradient or an asymmetry that the structure's symmetry forbids. An NQR line leaves out the hyperfine field of that order, which would split it.", "The remaining notes are on the crystal's structure and ground state.", "Without a U, r²SCAN can turn an insulating oxide or halide with moments into a metal.", "r²SCAN can give a metal moments that are too large, or that the real one lacks, and can choose the wrong order."], "caution": "Some of these results are doubtful; see the notes after them.", "structure": {"cell": {"a": 3.944, "c": 11.549}, "sites": [["Ba", "1a", 0, 0, 0], ["Ba", "1a", 0, 0, 0.3342], ["La", "1a", 0, 0, 0.6643], ["Cu", "1b", 0.5, 0.5, 0.1608], ["Cu", "1b", 0.5, 0.5, 0.5161], ["Cu", "1b", 0.5, 0.5, 0.8201], ["O", "1b", 0.5, 0.5, 0.9909], ["O", "2c", 0.5, 0, 0.184], ["O", "2c", 0.5, 0, 0.5202], ["O", "2c", 0.5, 0, 0.7917]], "relaxed_in": "r²SCAN", "starting_structure": "a calculated one from the Materials Project"}, "values": {"sites": null}, "ground_state": {"method": "r²SCAN", "program": "dft", "energy_above_hull_meV_per_atom": 52, "magnetic_order": "antiferromagnetic"}, "notes_on_the_results": {"notes": ["The gradients are for atoms at rest. Vzz is the tensor's principal value of largest size, in 10²¹ V/m², and η its asymmetry. C_Q is the size of eQVzz/h, for ⁶³Cu, which has spin 3/2 and Q = −220 mb (Stone, IAEA, INDC(NDS)-0833, 2021). A site's number counts its element's sites in the structure's order. None is given as a value, since a gradient at Cu didn't settle.", "At Cu1, Vzz = −3.02 along c (towards a neighbouring O) and η = 0, so ⁶³Cu has C_Q = 16.1 MHz and its NQR line at 8.03 MHz. A coarser mesh of k-points changes it by 11%.", "The gradient at Cu2 didn't settle, since its Vzz of about +0.77 changes by 0.55 on a coarser mesh of k-points.", "At Cu3, Vzz = −6.30 along c (towards a neighbouring O) and η = 0, so ⁶³Cu has C_Q = 33.5 MHz and its NQR line at 16.8 MHz. A coarser mesh of k-points changes it by 8%.", "By Löwdin's projections, Cu1's d orbitals hold 9.21 electrons, and dxy + dx²−y² − (dxz + dyz)/2 − dz² is −0.22, with z along the axis of Vzz; Cu3's d orbitals hold 9.24 electrons, and dxy + dx²−y² − (dxz + dyz)/2 − dz² is −0.28, with z along the axis of Vzz. These counts move charge from anions to cations, so they compare only between sites with like neighbours, and to about 0.03 electron. A positive imbalance makes Vzz more positive, but uneven p orbitals, which aren't counted, often outweigh it.", "Vzz at other sites: Ba1 +6.99, Ba2 −20.4, La −10.5, O1 +16.1, O2 +13.8, O3 +12.7, O4 +11.6.", "At another element's site that isn't called unsure, a coarser mesh of k-points may change the gradient by up to a quarter, or by 0.04 × 10²¹ V/m² where it is small.", "The remaining notes are on the crystal's structure and ground state.", "Another structure of this formula, one from the Materials Project in space group Pmmm, lies 46 meV per atom below the crystal."]}, "run_times": {"this_property": ["r²SCAN single point with electric field gradients, 2 runs (26 atoms, spin-polarised): 2.0 min (144 k-points) and 2.4 min (294 k-points) on 16 vCPUs (Intel Xeon).", "r²SCAN single point (26 atoms, 294 k-points, spin-polarised): 2.9 min on 16 vCPUs (Intel Xeon).", "Together these used 1.9 vCPU-hours."]}}